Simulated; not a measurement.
{"formula": "LiO2", "space_group": "Pnnm", "property": "phonon spectrum", "method": {"name": "harmonic phonons by finite displacements in r²SCAN", "program": "The DFT code for the forces and phonopy 4.13 for the interpolation, with our own scripts for the force constants and sums", "known_error": "In our tests of r²SCAN on magnetic insulators, mostly with a U, the highest optical frequency at Γ, without any longitudinal shift, was typically 1% from the measured one and at worst 35% (17 crystals), and the entropy, which lacks the spins' part, up to 22% too low (4)."}, "notes": ["Those differ slightly, which adds to the error of any difference between the runs, and can by itself fail a check.", "The force constants are from frozen waves at 12 distinct wavevectors, on a superlattice that is at least 9 Å across.", "Its magnetic state has less symmetry than its space group, as has any distortion that comes with it, which can split modes, and where it makes two kinds of one named point, the softer is listed.", "On a superlattice under 10 Å across the displacements may be off by 5% or more, since it has few of the long waves on which they rest.", "The sums over the modes are given whether or not the crystal survives to each temperature, and leave out anharmonicity, thermal expansion and the spins' part.", "An instability between the calculated wavevectors could be missed, as could a weak one to a uniform strain.", "The Debye temperature is that of a Debye spectrum with the same mean frequency, and can lie far from the usual one, which rests on the sound waves.", "The dispersion's lines are in the reciprocal axes of the conventional cell, and run from Γ up to the wave that doubles the primitive cell. A point with * is interpolated, which is least sure for the lowest branches, and can make a real mode imaginary. On a superlattice under 10 Å across, a low mode with * can be off by half or more, as one was in our test of HfVGe. The moments make some equivalent directions unlike. Each line is only one of those, and its indices don't say which. Without the LO–TO splitting, its longitudinal modes may be too low at ζ = 0, and any interpolated point is less sure.", "Wavevectors q are in the reciprocal axes of the conventional cell.", "The remaining notes are on the crystal's structure and ground state.", "r²SCAN can choose the wrong magnetic order, or give one to a crystal that really has none."], "caution": "Some of these results are doubtful; see the notes after them.", "structure": {"cell": {"a": 4.052, "b": 4.835, "c": 2.741}, "sites": [["Li", "2a", 0, 0, 0], ["O", "4g", 0.1218, 0.4087, 0]], "relaxed_in": "r²SCAN", "starting_structure": "a calculated one from the Alexandria database"}, "values": {"has_imaginary_modes": false, "highest_frequency_cm-1": 1247, "optical_frequencies_at_gamma_cm-1": [158, 224, 251, 254, 272, 287, 292, 355, 362, 370, 370, 423, 439, 1216, 1247], "frequencies_at_zone_boundary_cm-1": {"q = (0, 1/2, 0)": [103, 103, 158, 158, 236, 236, 247, 247, 290, 290, 310, 310, 380, 380, 495, 495, 1230, 1230], "q = (1/2, 0, 1/2)": [132, 132, 184, 189, 268, 269, 274, 275, 347, 348, 367, 372, 410, 410, 419, 419, 1155, 1162], "q = (1/2, 0, 0)": [144, 144, 187, 187, 203, 203, 241, 241, 287, 287, 329, 329, 440, 440, 467, 467, 1221, 1221], "q = (1/2, 1/2, 0)": [148, 148, 185, 185, 185, 185, 248, 248, 285, 285, 295, 295, 448, 448, 507, 507, 1223, 1223], "q = (0, 1/2, 1/2)": [161, 161, 227, 227, 251, 251, 276, 276, 278, 278, 296, 296, 434, 434, 448, 448, 1157, 1157], "q = (1/2, 1/2, 1/2)": [172, 172, 242, 242, 246, 246, 288, 288, 295, 295, 354, 354, 401, 401, 449, 449, 1158, 1158], "q = (0, 0, 1/2)": [176, 176, 190, 190, 222, 222, 258, 258, 301, 301, 370, 370, 413, 413, 447, 447, 1158, 1158]}, "dispersion_cm-1": {"(ζ, 0, 0)": {"ζ = 0": [0, 0, 0, 158, 224, 251, 254, 272, 287, 292, 355, 362, 370, 370, 423, 439, 1216, 1247], "ζ = 1/8*": [40, 51, 77, 158, 234, 245, 247, 268, 287, 292, 350, 350, 383, 391, 426, 441, 1216, 1244], "ζ = 1/4*": [78, 100, 146, 158, 231, 231, 249, 253, 287, 290, 339, 342, 411, 425, 436, 443, 1215, 1238], "ζ = 3/8*": [114, 146, 156, 198, 211, 214, 230, 254, 286, 288, 332, 334, 431, 443, 455, 456, 1217, 1229], "ζ = 1/2": [144, 144, 187, 187, 203, 203, 241, 241, 287, 287, 329, 329, 440, 440, 467, 467, 1221, 1221]}, "(0, ζ, 0)": {"ζ = 0": [0, 0, 0, 158, 224, 251, 254, 272, 287, 292, 355, 362, 370, 370, 423, 439, 1216, 1247], "ζ = 1/8*": [26, 44, 67, 154, 220, 250, 253, 271, 288, 292, 346, 353, 364, 380, 434, 451, 1217, 1245], "ζ = 1/4*": [52, 86, 130, 143, 209, 248, 251, 271, 288, 292, 327, 336, 368, 383, 460, 473, 1220, 1241], "ζ = 3/8*": [78, 125, 125, 179, 197, 247, 248, 264, 289, 291, 310, 321, 374, 383, 484, 491, 1224, 1236], "ζ = 1/2": [103, 103, 158, 158, 236, 236, 247, 247, 290, 290, 310, 310, 380, 380, 495, 495, 1230, 1230]}, "(0, 0, ζ)": {"ζ = 0": [0, 0, 0, 158, 224, 251, 254, 272, 287, 292, 355, 362, 370, 370, 423, 439, 1216, 1247], "ζ = 1/8*": [44, 57, 76, 176, 216, 259, 281, 284, 285, 303, 356, 357, 361, 372, 420, 436, 1206, 1236], "ζ = 1/4*": [91, 114, 134, 196, 205, 240, 270, 271, 334, 340, 344, 364, 368, 401, 416, 427, 1181, 1207], "ζ = 3/8*": [138, 167, 170, 200, 211, 223, 259, 268, 305, 323, 362, 371, 412, 413, 418, 446, 1161, 1176], "ζ = 1/2": [176, 176, 190, 190, 222, 222, 258, 258, 301, 301, 370, 370, 413, 413, 447, 447, 1158, 1158]}}, "density_of_states": {"bin_width_cm-1": 100, "percent_of_modes": [2, 17, 32, 20, 18, 0, 0, 0, 0, 0, 0, 6, 5]}, "mean_frequency_cm-1": 391, "mean_frequency_by_element_cm-1": {"Li": 355, "O": 409}, "debye_temperature_of_the_mean_frequency_K": 749, "widest_gap_cm-1": 648, "branch_groups": [{"branches": 16, "range_cm-1": [0, 507], "kinetic_energy_percent": {"O": 63, "Li": 37}}, {"branches": 2, "range_cm-1": [1155, 1247], "kinetic_energy_percent": {"O": 100}}], "zero_point_energy_meV_per_atom": 72.6, "vibrational_free_energy_meV_per_atom": {"50 K": 73, "100 K": 72, "200 K": 64, "298 K": 49, "600 K": -33, "1000 K": -196}, "vibrational_entropy_J_per_K_mol_atoms": {"50 K": 0.5, "100 K": 3.3, "200 K": 11.3, "298 K": 18.2, "600 K": 32.9, "1000 K": 44.9}, "isochoric_heat_capacity_J_per_K_mol_atoms": {"50 K": 1.6, "100 K": 7.3, "200 K": 15.5, "298 K": 18.9, "600 K": 22.7, "1000 K": 24.0}, "isochoric_specific_heat_at_298_K_J_per_g_K": 1.46, "mean_on_site_force_constant_N_per_m": {"Li": 55, "O": 279}, "rms_displacement_along_one_axis_at_298_K_Å": {"Li": 0.12, "O": 0.104}, "rms_displacement_along_one_axis_at_0_K_Å": {"Li": 0.087, "O": 0.065}, "rms_displacement_by_axis_at_298_K_Å": {"Li": {"a": 0.117, "b": 0.112, "c": 0.13}, "O": {"a": 0.091, "b": 0.093, "c": 0.124}}}, "ground_state": {"method": "r²SCAN", "program": "dft", "energy_above_hull_meV_per_atom": 40, "magnetic_order": "antiferromagnetic"}, "notes_on_the_results": {"notes": ["No Born charges could be had, so the LO–TO splitting is left out near Γ, and the top of each band of modes may be too low. So may the highest frequency, and any gap between the bands may be too wide or not be real.", "The zone's boundary is listed only where a wave doubles the cell. The softest mode there has 80% of its kinetic energy on O and 20% on Li, and moves the atoms mostly along c.", "The forces are those of its calculated antiferromagnetic order at 0 K.", "The remaining notes are on the crystal's structure and ground state.", "In r²SCAN, a gap as narrow as this crystal's is often half the real one, or less."]}, "run_times": {"this_property": ["r²SCAN single point, 67 runs (spin-polarised): from 13 s (12 atoms, 576 k-points) to 51 s (24 atoms, 288 k-points) on 16 vCPUs (AMD EPYC), summing to 34 min.", "r²SCAN single point, 6 runs (spin-polarised): from 53 s (12 atoms, 576 k-points) to 1.7 min (24 atoms, 288 k-points) on 16 vCPUs (AMD EPYC), summing to 7.2 min.", "PBEsol single point, 2 runs: 7 s (12 atoms, 96 k-points, spin-polarised) and 8 s (6 atoms, 1,600 k-points) on 4 vCPUs (AMD EPYC).", "PBEsol relaxation, 6 runs (12 atoms): from 9 s (384 k-points, 8 steps) to 20 s (352 k-points, spin-polarised, 12 steps) on 16 vCPUs (AMD EPYC), summing to 85 s.", "PBEsol single point with band energies (6 atoms, 840 k-points, bands at 1,119 k-points): 7 s on 16 vCPUs (AMD EPYC).", "phonopy, phonon spectrum and thermal properties from given force constants (6 atoms): 1 s on 4 vCPUs (AMD EPYC).", "phonopy, phonon density of states from given force constants (6 atoms): 2 s on 4 vCPUs (AMD EPYC).", "phonopy, phonon dispersion from given force constants (6 atoms): 1 s on 4 vCPUs (AMD EPYC).", "Together these used 11 vCPU-hours."]}}